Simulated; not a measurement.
{"property": "hyperfine couplings of a paramagnetic defect, as ESR and ENDOR would see them", "host": "bixbyite Y₂O₃", "formula": "Y2O3", "defect": "Al on a site of Y next to Ca on a site of Y", "symbol": "Al_Y–Ca_Y", "charge": 0, "spin_S": "1/2", "lies_on": "site 1 of Y's 2 kinds (6 O at a mean 2.28 Å in the crystal) and site 2 of Y's 2 kinds (6 O at a mean 2.28 Å in the crystal)", "method": "Every coupling is calculated by DFT, and not measured, in the plane-wave PAW program VASP 6.6.1 (a patched build), with the tensors as in Szász, Hornos, Marsman and Gali (Phys. Rev. B 88, 075202). Each is under its method's name: the screened hybrid HSE06; DD-PBE0, an unscreened hybrid with a share of 1/ε∞ = 0.267 of exact exchange (with ε∞ from r²SCAN in our DFT code); the meta-GGA r²SCAN; or the GGA PBEsol. With less exact exchange a trapped carrier tends to spread further. The cell has 160 sites, on r²SCAN's lattice from our DFT code, with the Γ point alone, a cutoff of 400 eV and the PAW files Al_GW, Ca_sv_GW, O and Y_sv. The starting structure and the spin came from an earlier search over sites, shapes and spins, in r²SCAN and HSE06 in our DFT code. HSE06 relaxed it at that spin, aiming at forces under 0.05 eV/Å. Each method was then made self-consistent at that one structure and spin, from HSE06's orbitals. The contact term includes VASP's perturbative term for the core's polarisation at O, which VASP finds with a GGA's potential in every method. It leaves out the frozen core's polarisation at Al, Ca and Y. The calculation is scalar-relativistic, with no spin–orbit coupling, and so has no g shift and no orbital term. It has no vibrations either. Nuclear spins, moments and abundances are from EasySpin's table, after Stone (IAEA INDC(NDS)-0658 and 0650).", "lab_check": "For nuclei other than transition-metal guests' own, the method passed its check against 73 measured couplings of 45 centres: HSE06's median error in a coupling's size was 7%, with 65 within 30%. DD-PBE0's was 7%, r²SCAN's 10% and PBEsol's 19%. HSE06's median error in 16 measured quadrupole couplings' sizes was 8%, and 58 of 71 centres had the point group of their source's model. Signs weren't checked, and many of the measured values were read from abstracts or from others' tables. Another 8 measured centres have no finished calculation.", "known_error": "In tests in HSE06 on a few centres, the largest coupling of the atom with the most spin changed by up to 7% in a cell twice as large (5 centres, in SiC, AlN, Si₃N₄ and HfO₂), by up to 3% with a higher cutoff and finer grids (9 centres), and by under 1% when relaxed further (10). In the first two of those tests, weaker couplings changed by up to 11% and 6%. All of those were at the Γ point. For five more centres in smaller cells of InGaZnO₄, In₂O₃ and ZnO, three of them at a mean-value point, the higher cutoff and finer grids changed none by over 4%. In narrower gaps the spin reaches further, and the errors are larger: for Se⁺ in Si, in PBEsol, 512 sites on a mesh changed the nearest Si's coupling by about 20%, and a weaker one by over a factor of two. Each PAW file was tested on a few small radicals or free ions, against all-electron X2C in PySCF in the same functional, with the coupling's operator by our own code. Each isotope below has VASP's error in a for the worst test with s-like spin, and for the worst with pure p or d spin, whose a comes from polarisation alone, where there was such a test. Those errors are percentages of the all-electron HSE06 value, and a positive one lies on the side away from zero. With p or d spin, much of r²SCAN's and PBEsol's difference from HSE06 in a is this error in the core's treatment, so b and the atoms' spins compare the functionals more fairly. The field gradients weren't tested in that way. Quadrupole couplings of B, Zn, Ga, Ge and In may be somewhat off. Searching 61 defects again, with three times the random moves, found a lower state at 7 of their 183 stable charges (4%).", "definitions": "Couplings are for H = S·A·I, with the state's whole spin S, and include the sign of the isotope's magnetic moment. The isotropic part a is the contact term. The axial part b is half of the dipolar principal value of largest size, so an axial tensor has a + 2b along its axis and a − b across it. At g = 2, 28.0 MHz splits a line by 1 mT. Vzz is the electric field gradient's principal value of largest size, and η is |Vxx − Vyy|/|Vzz|. In the methods other than HSE06, b and Vzz are from the principal values whose axes lie nearest to HSE06's. An atom's spin is the net spin, in electrons, of all the space that is nearer to it than to any other atom, so a vacancy's is shared among its neighbours. The parts by angular momentum are those within its PAW sphere, which misses much of a diffuse orbital and can take in some of a neighbour's. Places are in Å from the defect's middle. They and the axes are in the Cartesian frame of the primitive cell below. A small v is a vacancy.", "notes": ["The search met a lower state, at this charge or another, in which the host had rearranged further or another defect had formed. That state wasn't taken as a start.", "The quadrupole coupling of Al may be somewhat too small, through its PAW file."], "structure_in_HSE06": {"in_words": "One Al lies 0.31 Å from a 6-fold site of Y, with 4 O at 1.83 to 1.88 Å. One Ca lies on a 6-fold site of Y, with 6 O at 2.33 to 2.55 Å. Those two atoms are 3.71 Å apart.", "atoms_as_element_x_y_z_spin": ["Al -1.33 -1.30 0.01 -0.01", "Ca 1.33 1.30 -0.01 0.00", "O -2.39 -2.47 0.92 0.00", "O -0.13 -0.46 1.13 0.02", "O -0.26 -2.43 -1.01 0.02", "O -2.44 -0.38 -1.19 0.10", "O 2.73 2.41 1.49 0.00", "O -0.23 2.70 1.05 0.00", "O 0.08 0.40 -1.81 0.83", "O 2.41 2.84 -1.45 0.00", "O 2.85 -0.12 -1.15 0.01", "O -2.82 0.42 1.66 0.00"]}, "spin_on_all_atoms_by_element": {"HSE06": {"Al": -0.01, "Ca": 0.0, "O": 1.03, "Y": -0.02}, "DD-PBE0": {"Al": -0.01, "Ca": 0.0, "O": 1.03, "Y": -0.02}, "r²SCAN": {"Al": -0.01, "Ca": 0.0, "O": 1.03, "Y": -0.02}, "PBEsol": {"Al": -0.01, "Ca": 0.0, "O": 1.03, "Y": -0.02}}, "isotopes": {"²⁷Al": {"I": "5/2", "γ/2π_MHz/T": 11.103, "Q_barn": 0.1466, "natural_abundance_percent": 100.0, "tests_on_radicals": {"with s-like spin": {"all_electron_a_in_HSE06_MHz": 640, "VASP's_error_percent": {"HSE06": -1, "r²SCAN": -5, "PBEsol": 0}}, "with pure p spin": {"all_electron_a_in_HSE06_MHz": -118, "VASP's_error_percent": {"HSE06": 4, "r²SCAN": 11, "PBEsol": -4}}, "VASP's_error_in_b_in_HSE06_percent": 0}}, "⁴³Ca": {"I": "7/2", "γ/2π_MHz/T": -2.869, "Q_barn": -0.0408, "natural_abundance_percent": 0.135, "tests_on_radicals": {"with s-like spin": {"all_electron_a_in_HSE06_MHz": -299, "VASP's_error_percent": {"HSE06": 2, "r²SCAN": 3, "PBEsol": 3}}, "VASP's_error_in_b_in_HSE06_percent": -3}}, "¹⁷O": {"I": "5/2", "γ/2π_MHz/T": -5.774, "Q_barn": -0.0256, "natural_abundance_percent": 0.038, "tests_on_radicals": {"with s-like spin": {"all_electron_a_in_HSE06_MHz": -275, "VASP's_error_percent": {"HSE06": 3, "r²SCAN": 15, "PBEsol": 6}}, "with pure p spin": {"all_electron_a_in_HSE06_MHz": -58.8, "VASP's_error_percent": {"HSE06": 5, "r²SCAN": 69, "PBEsol": 19}}, "VASP's_error_in_b_in_HSE06_percent": 2}}, "⁸⁹Y": {"I": "1/2", "γ/2π_MHz/T": -2.095, "natural_abundance_percent": 100.0, "tests_on_radicals": {"with pure d spin": "none", "with s-like spin": {"all_electron_a_in_HSE06_MHz": -782, "VASP's_error_percent": {"HSE06": 3, "r²SCAN": 4, "PBEsol": 3}}, "VASP's_error_in_b_in_HSE06_percent": 8}}}, "about_the_shells": "No symmetry was imposed on the runs. The approximate point group has those of the crystal's operations that keep the nearby atoms within 0.07 Å (0.2 Å in a flexible network, if its bonds match), and the main spins and their couplings within 15%, in HSE06 or on a mesh if one was run. Spins and tensors are averaged over it, since the supercell and its k-point often have less symmetry than the defect. Where they split like nuclei by more than that, the group found is too low. A shell is the nuclei of one element that lie about as far from the defect's middle and whose principal values match within about 5% of the largest, by symmetry or by chance. Its values are their mean, and its place, neighbours and axis are those of one of them. Only the defect's own atoms, those with the most spin and the most strongly coupled are given, and none that lies nearly as close to the defect's image in the next cell. The values are for one frozen structure, whose spin can be gathered on fewer atoms than ESR finds. A real centre that hops or tunnels between like distortions shows their average, and one on another of the host's sites may differ.", "approximate_point_group": "C1", "shells": [{"nucleus": "²⁷Al", "count": 1, "role": "the defect's own", "place_Å": "-1.33 -1.30 0.01", "from_the_nearest_atom_with_the_most_spin_Å": 2.86, "neighbours": "4 O at 1.83 to 1.88 Å", "spin_on_each_atom": {"HSE06": -0.006, "DD-PBE0": -0.006, "r²SCAN": -0.006, "PBEsol": -0.005}, "spin_in_its_sphere_in_HSE06": {"s": -0.001, "p": -0.002, "d": -0.001}, "isotropic_a_MHz": {"HSE06": -6.45, "DD-PBE0": -6.42, "r²SCAN": -7.18, "PBEsol": -7.7}, "axial_b_MHz": {"HSE06": 0.37, "DD-PBE0": 0.38, "r²SCAN": 0.37, "PBEsol": 0.38}, "principal_values_in_HSE06_MHz": [-6.97, -6.67, -5.7], "axis_of_b_in_HSE06": "-0.46 -0.50 0.73", "quadrupole_coupling_eQVzz/h_MHz": {"HSE06": -4.2, "DD-PBE0": -4.21, "r²SCAN": -3.98, "PBEsol": -4.0}, "η_in_HSE06": 0.63}, {"nucleus": "⁴³Ca", "count": 1, "role": "the defect's own", "place_Å": "1.33 1.30 -0.01", "from_the_nearest_atom_with_the_most_spin_Å": 2.37, "neighbours": "6 O at 2.33 to 2.55 Å", "spin_on_each_atom": {"HSE06": -0.004, "DD-PBE0": -0.004, "r²SCAN": -0.004, "PBEsol": -0.004}, "spin_in_its_sphere_in_HSE06": {"s": -0.001, "d": -0.002}, "isotropic_a_MHz": {"HSE06": 2.59, "DD-PBE0": 2.61, "r²SCAN": 2.82, "PBEsol": 2.08}, "axial_b_MHz": {"HSE06": -0.16, "DD-PBE0": -0.15, "r²SCAN": -0.12, "PBEsol": -0.14}, "principal_values_in_HSE06_MHz": [2.79, 2.7, 2.27], "axis_of_b_in_HSE06": "0.38 0.30 0.87", "quadrupole_coupling_eQVzz/h_MHz": {"HSE06": -4.28, "DD-PBE0": -4.27, "r²SCAN": -4.26, "PBEsol": -4.09}, "η_in_HSE06": 0.36}, {"nucleus": "¹⁷O", "count": 1, "role": "the one with the most spin in HSE06", "place_Å": "0.08 0.40 -1.81", "neighbours": "2 Y at 2.22 to 2.28 Å and 1 Ca at 2.37 Å", "spin_on_each_atom": {"HSE06": 0.83, "DD-PBE0": 0.842, "r²SCAN": 0.743, "PBEsol": 0.604}, "spin_in_its_sphere_in_HSE06": {"s": 0.011, "p": 0.661}, "isotropic_a_MHz": {"HSE06": -41.5, "DD-PBE0": -42.5, "r²SCAN": -84.7, "PBEsol": -21.8}, "core's_part_of_a_in_HSE06_MHz": 104, "axial_b_MHz": {"HSE06": -122, "DD-PBE0": -124, "r²SCAN": -111, "PBEsol": -87.9}, "principal_values_in_HSE06_MHz": [-285, 81.1, 79.6], "axis_of_b_in_HSE06": "0.62 0.55 -0.55", "quadrupole_coupling_eQVzz/h_MHz": {"HSE06": -14.9, "DD-PBE0": -15.2, "r²SCAN": -13.3, "PBEsol": -10.3}, "η_in_HSE06": 0.06}, {"nucleus": "¹⁷O", "count": 1, "place_Å": "-2.44 -0.38 -1.19", "from_the_nearest_atom_with_the_most_spin_Å": 2.72, "neighbours": "1 Al at 1.88 Å and 3 Y at 2.40 to 2.59 Å", "spin_on_each_atom": {"HSE06": 0.096, "DD-PBE0": 0.09, "r²SCAN": 0.127, "PBEsol": 0.159}, "spin_in_its_sphere_in_HSE06": {"s": 0.002, "p": 0.086}, "isotropic_a_MHz": {"HSE06": -13.4, "DD-PBE0": -13.3, "r²SCAN": -19.3, "PBEsol": -9.02}, "core's_part_of_a_in_HSE06_MHz": 14.0, "axial_b_MHz": {"HSE06": -16.4, "DD-PBE0": -15.5, "r²SCAN": -20.6, "PBEsol": -23.9}, "principal_values_in_HSE06_MHz": [-46.2, 3.24, 2.9], "axis_of_b_in_HSE06": "0.91 0.31 -0.26", "quadrupole_coupling_eQVzz/h_MHz": {"HSE06": -2.47, "DD-PBE0": -2.49, "r²SCAN": -2.28, "PBEsol": -2.0}, "η_in_HSE06": 0.58}, {"nucleus": "¹⁷O", "count": 1, "place_Å": "-0.08 2.35 -3.83", "from_the_nearest_atom_with_the_most_spin_Å": 2.81, "neighbours": "4 Y at 2.23 to 2.35 Å", "spin_on_each_atom": {"HSE06": 0.043, "DD-PBE0": 0.041, "r²SCAN": 0.06, "PBEsol": 0.075}, "spin_in_its_sphere_in_HSE06": {"s": 0.002, "p": 0.041}, "isotropic_a_MHz": {"HSE06": -10.3, "DD-PBE0": -10.3, "r²SCAN": -13.2, "PBEsol": -8.07}, "core's_part_of_a_in_HSE06_MHz": 6.55, "axial_b_MHz": {"HSE06": -7.9, "DD-PBE0": -7.56, "r²SCAN": -10.3, "PBEsol": -11.8}, "principal_values_in_HSE06_MHz": [-26.1, -2.5, -2.36], "axis_of_b_in_HSE06": "0.21 -0.66 0.72", "quadrupole_coupling_eQVzz/h_MHz": {"HSE06": 0.87, "DD-PBE0": 0.86, "r²SCAN": 1.06, "PBEsol": 1.07}, "η_in_HSE06": 0.25}, {"nucleus": "⁸⁹Y", "count": 1, "place_Å": "-1.72 1.34 -2.71", "from_the_nearest_atom_with_the_most_spin_Å": 2.22, "neighbours": "6 O at 2.22 to 2.40 Å", "spin_on_each_atom": {"HSE06": -0.014, "DD-PBE0": -0.014, "r²SCAN": -0.014, "PBEsol": -0.012}, "spin_in_its_sphere_in_HSE06": {"s": -0.002, "p": -0.008, "d": -0.016}, "isotropic_a_MHz": {"HSE06": 9.35, "DD-PBE0": 9.35, "r²SCAN": 9.12, "PBEsol": 7.79}, "axial_b_MHz": {"HSE06": 0.22, "DD-PBE0": 0.22, "r²SCAN": 0.23, "PBEsol": 0.14}, "principal_values_in_HSE06_MHz": [9.79, 9.25, 9.01], "axis_of_b_in_HSE06": "-0.18 0.73 -0.65"}, {"nucleus": "⁸⁹Y", "count": 1, "place_Å": "1.40 -1.38 -2.36", "from_the_nearest_atom_with_the_most_spin_Å": 2.28, "neighbours": "6 O at 2.23 to 2.38 Å", "spin_on_each_atom": {"HSE06": -0.007, "DD-PBE0": -0.007, "r²SCAN": -0.008, "PBEsol": -0.007}, "spin_in_its_sphere_in_HSE06": {"s": -0.001, "p": -0.005, "d": -0.009, "f": 0.001}, "isotropic_a_MHz": {"HSE06": 6.79, "DD-PBE0": 6.86, "r²SCAN": 6.75, "PBEsol": 5.45}, "axial_b_MHz": {"HSE06": 0.09, "DD-PBE0": 0.1, "r²SCAN": 0.07, "PBEsol": -0.01}, "principal_values_in_HSE06_MHz": [6.97, 6.77, 6.64], "axis_of_b_in_HSE06": "0.88 -0.41 -0.25"}, {"nucleus": "⁸⁹Y", "count": 1, "place_Å": "-1.34 3.63 -5.35", "from_the_nearest_atom_with_the_most_spin_Å": 5.0, "neighbours": "6 O at 2.24 to 2.35 Å", "spin_on_each_atom": {"HSE06": 0.001, "DD-PBE0": 0.001, "r²SCAN": 0.002, "PBEsol": 0.002}, "spin_in_its_sphere_in_HSE06": {"p": 0.002, "d": 0.001}, "isotropic_a_MHz": {"HSE06": -0.52, "DD-PBE0": -0.6, "r²SCAN": -0.55, "PBEsol": 0.18}, "axial_b_MHz": {"HSE06": -0.41, "DD-PBE0": -0.39, "r²SCAN": -0.6, "PBEsol": -0.74}, "principal_values_in_HSE06_MHz": [-1.34, -0.11, -0.1], "axis_of_b_in_HSE06": "0.52 -0.59 0.61"}], "agreement_between_methods": {"about": "Each is against HSE06. The overlap is 1 − Σ|s − s′|/Σ(|s| + |s′|) over all atoms, and is 1 where their spins are the same. The counts and the mean are over the shells above that have a principal value of 5 MHz or more in HSE06, and the mean is of the changes' sizes, in the principal value whose axis lies nearest to that of HSE06's largest. DD-PBE0 has nearly HSE06's share of exact exchange in this host, so their agreement is little test.", "DD-PBE0": {"overlap_of_the_atoms'_spins": 0.99, "shells_with_the_same_sign_of_a": "6 of 6", "same_strongest_shell": true, "mean_change_in_the_largest_principal_value_percent": 2}, "r²SCAN": {"overlap_of_the_atoms'_spins": 0.92, "shells_with_the_same_sign_of_a": "6 of 6", "same_strongest_shell": true, "mean_change_in_the_largest_principal_value_percent": 14}, "PBEsol": {"overlap_of_the_atoms'_spins": 0.79, "shells_with_the_same_sign_of_a": "6 of 6", "same_strongest_shell": true, "mean_change_in_the_largest_principal_value_percent": 22}}, "host_crystal": {"space_group": "Ia-3", "primitive_cell_Å": ["5.3045 5.3045 5.3045", "5.3045 -5.3045 -5.3045", "-5.3045 5.3045 -5.3045"], "supercell_matrix": [[-1, 1, 0], [0, -1, 1], [1, 2, 1]], "nearest_image_Å": 15}, "run_times": ["a rough start in PBEsol or PBEsol+U, an HSE06 relaxation, and the couplings in HSE06 and then in the three other methods, in VASP (160 atoms): 5,241 s on 32 vCPUs (AMD EPYC)."]}